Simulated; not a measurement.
{"formula": "NiRuSbO6", "space_group": "P-31c", "property": "magnetic ordering temperature, exchange couplings and magnons", "method": {"name": "r²SCAN linear response, with a classical Monte Carlo", "program": "The DFT code and UppASD 6.0.2"}, "notes": ["The spins are turned slightly, with all the electrons free to relax, and the energy is mapped on E = −Σ J e·e over pairs of unit vectors, so a positive J favours parallel spins.", "The response leaves out the U with which the crystal was relaxed.", "The Curie–Weiss temperature is much rougher than an ordering temperature, and can have the wrong sign where couplings compete.", "A coupling's neighbours are the number of such pairs that an atom of its first site has, on average.", "The values leave out spin–orbit coupling.", "The remaining notes are on the crystal's structure and ground state.", "The magnetic orders were compared without spin–orbit coupling, which is strong on Ru, and can change which is lowest.", "r²SCAN+U can choose the wrong magnetic order, or give one to a crystal that really has none."], "caution": "Some of these results are doubtful; see the notes after them.", "values": {"neel_temperature_K": 40, "mean_field_temperature_K": 115, "curie_weiss_temperature_K": -321, "model_keeps_the_order": true, "magnon_bandwidth_meV": 42, "fastest_magnon_speed_km_per_s": 7.1, "mean_spins_with_what_they_induce_μB": {"Ni": 1.91, "Ru": 2.8}, "chief_couplings": [{"pair": "Ni–Ru", "distance_Å": 3.68, "neighbours": 6, "spins": "67% opposed", "J_meV": -7.5}, {"pair": "Ni–Ru", "distance_Å": 6.3, "neighbours": 2, "spins": "parallel", "J_meV": 0.25}, {"pair": "Ni–Ru", "distance_Å": 6.3, "neighbours": 4, "spins": "parallel", "J_meV": 0.16}, {"pair": "Ni–Ni", "distance_Å": 5.12, "neighbours": 4, "spins": "opposed", "J_meV": -0.8}, {"pair": "Ni–Ni", "distance_Å": 5.12, "neighbours": 2, "spins": "parallel", "J_meV": -0.4}, {"pair": "Ni–Ni", "distance_Å": 6.74, "neighbours": 6, "spins": "67% opposed", "J_meV": -0.5}, {"pair": "Ni–Ni", "distance_Å": 6.74, "neighbours": 6, "spins": "67% opposed", "J_meV": 0.4}, {"pair": "Ru–Ru", "distance_Å": 5.12, "neighbours": 6, "spins": "67% opposed", "J_meV": -9.0}, {"pair": "Ru–Ru", "distance_Å": 5.28, "neighbours": 4, "spins": "opposed", "J_meV": -1.0}, {"pair": "Ru–Ru", "distance_Å": 5.28, "neighbours": 2, "spins": "parallel", "J_meV": -0.5}]}, "structure": {"cell": {"a": 5.118, "c": 8.76}, "sites": [["Ni", "2b", 0, 0, 0], ["Ru", "2c", "1/3", "2/3", 0.25], ["Sb", "2d", "2/3", "1/3", 0.25], ["O", "12i", 0.0057, 0.3515, 0.1302]], "relaxed_in": "r²SCAN+U (U = 2.4 eV on Ni)", "starting_structure": "a calculated one from the Alexandria database"}, "ground_state": {"method": "r²SCAN+U", "program": "dft", "energy_above_hull_meV_per_atom": 93, "magnetic_order": "antiferromagnetic"}, "notes_on_the_results": {"notes": ["In this calculation it is an insulator. The moment on O (0.14 μB) counts as induced, and not as a spin. Induced moments are by Hirshfeld's partitioning.", "All of one atom's couplings add up to: Ni +17.8, Ru +31.2 meV. In such a sum each counts as positive where it favours this order. The model fades them out between 7 and 14 Å, and each sum is of the faded ones, though the chief couplings are given whole. Pairs that the crystal's symmetry relates have different couplings in this order, which no Heisenberg model on a rigid lattice would give. The couplings are therefore averaged, and then add up to: Ni +17.7, Ru +36.5 meV. In the model, parallel spins lie 52 meV per spin above this order, with the structure held.", "In the model this order is stable against every small turn, so no spiral, canting or other order lies lower. That is for the averaged couplings. With those that were calculated, a small turn lowers this order's energy. But the DFT code, with all the couplings that its k-mesh gives and none faded out, warned that the order is unstable. So it is doubtful that the order holds, though the model keeps it.", "Couplings that oppose this order cancel 50% of those that favour it. The Monte Carlo's figure is sensitive to errors in that share.", "The magnons are from linear spin-wave theory without anisotropy. The long waves' speed in the slowest direction couldn't be settled.", "The response is on a k-mesh of 64 points, with a smearing of 0.05 eV.", "Moments on 4d and 5d elements, here Ru, often shrink when they're turned far, which this model leaves out.", "With the same couplings, quantum spins that all had one S would have mean-field and Curie–Weiss temperatures (S + 1)/S times as large as these classical ones. But the model's moments differ in size, and if the real spins do too, no such factor holds.", "For Cr, Mn, Fe and Ni, r²SCAN's couplings are usually too strong (judging by Alaei et al., arXiv:2504.15764). Classical spins order too low, which partly hides that in the temperature.", "The remaining notes are on the crystal's structure and ground state.", "The crystal has moments on Ru, which has no U, and in our tests on such compounds the gap in r²SCAN+U was typically a third of HSE06's."]}, "run_times": {"this_property": ["r²SCAN single point (36 atoms, 45 k-points, spin-polarised, light settings): 15 s on 16 vCPUs (AMD EPYC).", "r²SCAN single point with exchange couplings (36 atoms, 64 k-points, spin-polarised): 19 min on 16 vCPUs (Intel Xeon).", "UppASD, classical Heisenberg Monte Carlo temperature scan with the model's ground state and spin waves (8 spins and 952 couplings per cell, supercells of some thousands of spins): 2.1 min on 2 vCPUs (AMD EPYC).", "Together these used 5.3 vCPU-hours."]}}